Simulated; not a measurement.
{"molecule": "GaMe3(thf)", "what": "The cross section and rate for the ionisation of trimethyl(tetrahydrofuran)gallium by electrons, with its polarisability, in the gas", "formula": "C7H17GaO", "ligands": {"Me": "methyl", "thf": "tetrahydrofuran"}, "about": "Each species is calculated as one molecule in vacuum, in its lowest form found. Molecules are chosen to fill series, and some have never been made.", "series": ["The ions of MMe3(thf), in the gas", "The ions of Ga(thf)X3, in the gas", "The ions of GaMe3L (L neutral), in the gas"], "method": {"structure": "The lowest form found of the neutral, a singlet, from starts that the learned potential OrbMol-v2 proposed. It was relaxed in ωB97X-D3(BJ), in PySCF.", "cross_section": "The binary-encounter-Bethe (BEB) model of Kim and Rudd (Phys. Rev. A 50, 3954), a formula with no fitted constant, on the binding and kinetic energies of Hartree–Fock orbitals from PySCF 2.15.1. Those are in def2-TZVP. The level with the largest share (99%) of the orbital that ωB97X-D3(BJ)'s ion lacks is moved to ωB97M-V's vertical ionisation energy, as is any that lies above that, and the others keep Hartree–Fock's energies, which are often too deep. The rates depend strongly on those levels, so they're rougher than the peak. It's the total over all the ions that a collision gives, but leaves out excitation followed by autoionisation. Orbitals of like energies are listed together. Atoms beyond Ne have that basis uncontracted, and SBKJC core potentials, after Huo and Kim (Chem. Phys. Lett. 319, 576). Ionisation from those cores is left out.", "on_G₀W₀'s_levels": "The same sum, on ωB97X-D3(BJ)'s orbitals in that basis, with their binding energies from PySCF's G₀W₀ (density-fitted, by analytic continuation), and with no level moved. Each estimates a band of the photoelectron spectrum, without spin–orbit coupling, though beyond about 20 eV a real band often breaks up into satellites. Levels that DFT puts deeper than 40 eV only keep DFT's energies, and are marked so. A level's make-up is Löwdin's, in the free atoms' orbitals.", "dipole_and_polarisability": "ωB97M-V without its VV10 term, in PySCF, with all electrons in x2c-TZVPPall and diffuse functions. The polarisability is the electronic part alone, from the dipole in small static fields."}, "checks_against_measurements": ["On 13 measured peak cross sections of main-group molecules (etchants, CO2 and halides of Si, Ga, Ge and Sn), BEB on Hartree–Fock's levels is off by a mean of 1.54 Å² (20.6%), and it misses the limits that were set beforehand (20% in values, 50% in their differences, and 85% of those with the right sign). Its mean signed error is -9.8%, and its largest is 3.71 Å². Its differences between related molecules are 38% off, and 10 of the 11 that are clearly not zero have the right sign. On those 13, BEB on G₀W₀'s levels is off by 22.7%, and misses the limits too. On 7 more (alcohols, oxides of nitrogen and C2H2), which are too few to judge, the two are off by 12.5% and 20.6%, or 16.1% and 19.5% with a rough value for SiMe4.", "The rates, and the cross sections away from the peak, aren't checked.", "On 240 measured photoelectron bands up to 20 eV, of 50 small closed-shell molecules with no metal (matched in order), G₀W₀ is off by a mean of 0.24 eV (1.6%) and at most 1.0 eV, which passes the limit of 3% that was set beforehand. On 58 measured first bands of closed shells, many with heavy atoms, G₀W₀ is off by a mean of 0.15 eV (1.3%) and at most 0.5 eV, which passes the limit of 3% that was set beforehand. Radicals' aren't checked.", "On 16 measured polarisabilities (of hydrides, halides, three metallocenes and OsO4), ωB97M-V is off by a mean of 0.31 Å³ (3.6%), which passes the limit of 6% that was set beforehand, as do its trends. It had no case like this one, so this counts as unchecked."], "vertical_ionisation_energy_eV": {"ωB97M-V": 8.75, "PBE0-D3(BJ)": 8.49, "r²SCAN-D4": 8.3, "B2GP-PLYP-D3(BJ)": 8.69}, "Hartree–Fock_orbitals_[binding_eV,kinetic_eV,electrons]": [[9.6, 35.2, 4, "moved to the ionisation energy"], [12.3, 49.3, 2], [13.1, 40.0, 2], [13.6, 29.3, 8], [14.0, 26.7, 6], [14.2, 25.8, 2], [14.3, 30.6, 2], [15.1, 40.3, 2], [16.1, 39.1, 2], [16.8, 27.1, 2], [17.1, 41.7, 2], [19.4, 34.1, 4], [22.7, 37.6, 2], [22.8, 41.4, 2], [23.9, 38.0, 4], [24.5, 34.1, 2], [27.8, 40.5, 2], [29.5, 57.8, 2], [30.2, 343.6, 10], [38.5, 66.4, 2], [121.3, 166.7, 6], [177.2, 88.6, 2], [305.6, 436.0, 14], [560.6, 794.4, 2]], "BEB_cross_section_Å²": {"10 eV": 0.43, "12 eV": 1.12, "15 eV": 2.93, "20 eV": 7.9, "30 eV": 15.4, "50 eV": 21.9, "70 eV": 23.4, "100 eV": 22.9, "200 eV": 18.5, "500 eV": 11.1, "1000 eV": 6.81}, "its_peak": {"eV": 76, "Å²": 23.4}, "BEB_rate_coefficient_for_Maxwellian_electrons_m³_per_s": {"kT = 2 eV": {"value": 6.4e-16, "with_the_methods'_highest_and_lowest_ionisation_energies": [6.4e-16, 8.2e-16]}, "kT = 3 eV": {"value": 4.6e-15, "with_the_methods'_highest_and_lowest_ionisation_energies": [4.6e-15, 5.4e-15]}, "kT = 5 eV": {"value": 2.9e-14, "with_the_methods'_highest_and_lowest_ionisation_energies": [2.9e-14, 3.2e-14]}, "kT = 10 eV": {"value": 1.5e-13, "with_the_methods'_highest_and_lowest_ionisation_energies": [1.5e-13, 1.6e-13]}}, "on_G₀W₀'s_levels": {"G₀W₀_levels_[binding_eV,kinetic_eV,electrons,make-up]": [[9.0, 38.1, 4, "72% C 2p"], [10.9, 54.9, 2, "56% O 2p, 22% H 1s"], [12.0, 46.6, 2, "46% C 2p, 27% O 2p"], [12.8, 30.5, 6, "61% C 2p, 36% H 1s"], [13.0, 27.5, 4, "58% C 2p, 38% H 1s"], [13.3, 28.8, 8, "64% C 2p, 30% H 1s"], [13.9, 37.9, 2, "50% C 2p, 22% O 2p"], [15.0, 37.7, 2, "47% C 2p, 25% H 1s"], [15.6, 28.1, 2, "64% C 2p, 30% H 1s"], [15.7, 42.4, 2, "43% C 2p, 32% O 2p"], [17.7, 33.5, 4, "52% C 2p, 21% O 2p"], [20.4, 40.3, 2, "30% C 2p, 29% C 2s"], [20.4, 43.0, 2, "32% C 2s, 28% H 1s"], [21.0, 51.6, 4, "46% C 2s, 37% H 1s"], [21.4, 43.9, 2, "47% C 2s, 36% H 1s"], [24.3, 338.9, 10, "96% Ga 3d"], [24.5, 46.2, 2, "52% C 2s, 21% H 1s"], [25.7, 44.0, 2, "53% C 2s"], [32.7, 65.8, 2, "57% O 2s"], [103.5, 165.6, 6, "100% Ga 3p", "DFT's"], [154.3, 87.9, 2, "99% Ga 3s", "DFT's"], [279.7, 435.5, 14, "99% C 1s", "DFT's"], [524.1, 793.8, 2, "100% O 1s", "DFT's"]], "BEB_cross_section_Å²": {"10 eV": 0.298, "12 eV": 1.0, "15 eV": 3.6, "20 eV": 9.24, "30 eV": 17.6, "50 eV": 24.4, "70 eV": 25.9, "100 eV": 25.3, "200 eV": 20.3, "500 eV": 12.2, "1000 eV": 7.48}, "its_peak": {"eV": 75, "Å²": 25.9}, "BEB_rate_coefficient_for_Maxwellian_electrons_m³_per_s": {"kT = 2 eV": 6.4e-16, "kT = 3 eV": 5.1e-15, "kT = 5 eV": 3.3e-14, "kT = 10 eV": 1.8e-13}, "agreement": "Its first level, at 8.99 eV, is 2% above ωB97M-V's vertical ionisation energy without its spin–orbit shift. Its peak is 11% above that on Hartree–Fock's levels, and its rate at kT = 3 eV is 10% above theirs."}, "in_ωB97M-V": {"dipole_moment_D": 4.37, "mean_polarisability_Å³": 17.7}, "atoms_in_ωB97X-D3(BJ)_Å": "Ga 0.000 0.000 0.000; C 1.795 0.841 0.216; H 1.878 1.291 1.220; H 1.979 1.652 -0.509; H 2.619 0.113 0.128; C -0.313 -1.763 0.857; H 0.591 -2.393 0.895; H -0.653 -1.625 1.898; H -1.102 -2.329 0.334; C -1.559 1.184 -0.331; H -1.306 2.075 -0.928; H -1.971 1.546 0.627; H -2.372 0.646 -0.846; C 2.320 -0.903 -3.184; C 1.350 -0.096 -4.052; C 0.312 0.359 -3.032; O 0.277 -0.686 -2.030; C 1.367 -1.614 -2.233; H 2.983 -0.229 -2.619; H 2.943 -1.603 -3.758; H 0.888 -0.742 -4.815; H 1.824 0.753 -4.566; H -0.704 0.472 -3.437; H 0.606 1.299 -2.540; H 1.803 -1.851 -1.253; H 0.954 -2.537 -2.674", "run_times": ["ωB97X-D3(BJ) relaxations of a neutral species, with its vibrations, and its single points in four functionals and with spin–orbit coupling, and its ions at that structure, its Hartree–Fock orbitals and its dipole in small fields, in PySCF (26 atoms): 1,759 s on 8 vCPUs (Intel Xeon).", "ωB97X-D3(BJ) single points of a neutral and its cation, with the neutral's Hartree–Fock orbitals and G0W0 levels, in PySCF (26 atoms): 376 s on 8 vCPUs (AMD EPYC)."]}